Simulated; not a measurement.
{"formula": "LaRhGa6", "space_group": "P4/mmm", "property": "orbital make-up of the electronic states", "method": {"name": "r²SCAN, with Löwdin's projections of the states", "program": "our DFT code", "known_error": "In our tests on 61 crystals, our DFT code and VASP agreed within 0.05 eV on a centre and 1 point on a share nine times in ten, but another choice of orbitals often changes a share by 10 to 60% of itself, and typically moves a centre by 0.1 eV, or by 0.3 for an early metal's d and 0.7 for a metal's p."}, "notes": ["Our DFT code projects the states on free atoms' orbitals, made orthogonal by Löwdin's method, and our own script averages over energy, so counts and shares are approximate.", "A shell's centre is the mean energy of the middle 80% of its filled states, over all its element's atoms, and its marks are the means around their 10% and 90% points. Its count includes its share of the bonds, so a formally empty shell has one too.", "Energies are from the Fermi level, and states are counted down to −12 eV, or −17 for La 5d, Ga 4s and Ga 4p. A shell may have gaps between its marks, so its centre is a mean and needn't be a level. Weight in a distant band can pull a mark far out, and the centre too.", "Densities of states are of both spins, and are converged to about 5%, except beside narrow peaks and in dips. Those at the Fermi level are averaged over about 0.1 eV, so beside a steep edge they take in its tail.", "The rest of the states lies in shells that aren't named, such as most elements' outer s, or in no orbital, as between the atoms. Most metals' empty p shells aren't projected on, so their neighbours' counts and shares take in part of that weight.", "The d shell of La is wide enough to take in part of the neighbours' states, so its weight in the filled states and at the Fermi level can be too high.", "The f shell of La is empty in the free atom, so its count is mixed in from other states, and its weight in the filled states and at the Fermi level depends much on the projection."], "structure": {"cell": {"a": 4.312, "c": 8.053}, "sites": [["La", "1a", 0, 0, 0], ["Rh", "1b", 0, 0, 0.5], ["Ga", "2h", 0.5, 0.5, 0.1508], ["Ga", "4i", 0, 0.5, 0.3333]], "relaxed_in": "r²SCAN", "starting_structure": "a calculated one from the Open Quantum Materials Database"}, "values": {"filled_shells": {"La 5d": {"electrons_per_atom": 2.1, "centre_eV": -2.66, "lower_mark_eV": -7.5, "upper_mark_eV": -0.5}, "La 4f": {"electrons_per_atom": 0.2, "centre_eV": -1.38, "lower_mark_eV": -4.7, "upper_mark_eV": -0.2}, "Rh 4d": {"electrons_per_atom": 8.4, "centre_eV": -2.72, "lower_mark_eV": -4.8, "upper_mark_eV": -1.2}, "Ga 4s": {"electrons_per_atom": 1.0, "centre_eV": -6.83, "lower_mark_eV": -9.8, "upper_mark_eV": -2.7}, "Ga 4p": {"electrons_per_atom": 2.0, "centre_eV": -3.58, "lower_mark_eV": -8.2, "upper_mark_eV": -0.8}}, "states_at_the_fermi_level_per_eV_per_atom": 0.31, "mean_states_per_eV_per_atom_in_ranges_from_the_fermi_level": {"−1.5 to 0 eV": 0.42, "−0.3 to 0 eV": 0.29, "0 to 0.3 eV": 0.36, "0 to 1.5 eV": 0.3}, "shares_at_the_fermi_level_percent": {"Ga 4p": 55, "La 5d": 15, "Rh 4d": 12, "Ga 4s": 9, "La 4f": 6, "the rest": 3}, "states_at_the_fermi_level_per_eV_per_atom_of_its_element": {"La 5d": 0.38, "La 4f": 0.14, "Rh 4d": 0.31, "Ga 4s": 0.038, "Ga 4p": 0.23}}, "ground_state": {"method": "r²SCAN", "program": "our DFT code", "energy_above_hull_meV_per_atom": 0, "magnetic_order": "none"}, "notes_on_the_results": {"notes": ["Within 1.5 eV of the Fermi level the density of states, per eV and atom and averaged over about 0.1 eV, is highest (0.63) at the lower end of that range. Within 1.5 eV of the Fermi level it is lowest (0.20) at +0.75 eV."]}, "run_times": {"this_property": ["Our DFT code, r²SCAN single point with density of states (8 atoms, 320 k-points, 1,800-point k-mesh for the density of states): 36 s on 4 vCPUs (AMD EPYC)."]}}